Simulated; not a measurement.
{"step": "CH3CCH2* → CH3CCH* + H*", "face": "Ti₅Si₃(0001)", "about": "Part of a network of reactions for the thermal atomic layer deposition of Ti5Si3 on itself. The slab was cut from the crystal at rev-vdW-DF2's lattice (a = 7.444, c = 5.105 Å), and is 7.7 Å thick, with its lowest 53% of atoms held and Si and Ti outermost. In rev-vdW-DF2 it had the lowest surface energy of 13 endings of 3 low-index faces that aren't polar, each in its smallest cell, at chemical potentials midway between those of the film's equilibria with its two neighbouring solids. It's a magnet in rev-vdW-DF2, with up to 0.3 μB on an atom, and the learned potentials that proposed its structures take no spin. In rev-vdW-DF2's tests of this slab with Cl, CO and an adatom, a finer k-mesh than the energies' moved an energy of adsorption by up to 0.005 eV (0.2%), and more held layers by 0.08 eV (3.8%), where the percentages are of those energies' mean size. The moments lie in the slab's held underside, and the calculated crystal has none. They vary by a few μB a cell with the method and the k-mesh, at little cost in energy. r²SCAN+rVV10 would make the clean slab a stronger magnet, and 10 meV an atom lower than without spin, but that state isn't used.", "method": "Plane-wave PAW DFT in our DFT code. rev-vdW-DF2 made the structures and vibrations, from starts that learned potentials proposed, and r²SCAN+rVV10, optB88-vdW and RPBE are single points on those structures. optB88-vdW is close kin to rev-vdW-DF2, so their agreement shows little, and RPBE has no dispersion, so it binds large fragments too weakly. A star marks what is adsorbed. Each fragment is alone in its cell on a clean face, where a film that grows is crowded and rough. Energies are electronic, with no zero-point energy unless they say so. The slab is Ti54Si36, with its lowest 48 atoms held, in a cell of 1.44 nm² by 25 Å, with a dipole correction. Its k-mesh is 2×2 shifted for structures and 3×3 shifted for energies, which are extrapolated from a Gaussian smearing of 0.2 eV. Each energy had a search for lower electronic states. rev-vdW-DF2's also tested for a magnet, and the other methods have spin only where it found one. Wavenumbers are with the slab held still, so by the reduced mass the stretch of a bond to one of its atoms is too low, by up to about half where that atom is much the lighter. Reactants and products are each at their lowest found, and apart, from runs that aren't among those timed here. Atoms count as bonded within 1.22 times the sum of their covalent radii plus 0.1 Å, and hollows of different stacking aren't told apart.", "search": "The learned potential PET-MAD began 18 scans and 40 guesses with the bonds half made, and refined the lowest, which it also tried at 24 other places. Another learned potential climbed from 32 copies of the lowest tops. DFT tried 2 of the lowest paths, and a lower one may exist. Moves between sites and conformers are taken to be faster than the step. One calculator jumped between all these structures, which is the likely cause of any warning on its trajectory's energy.", "known_errors": ["Against 15 barriers of small molecules on Ru, Rh, Ir and NiAl, derived from measurements (three are those of functionals that match molecular beams, one of them RPBE), the mean absolute error was 0.41 eV (46% of the mean size) in rev-vdW-DF2, 0.50 (55%) in r²SCAN+rVV10, 0.35 (39%) in optB88-vdW and 0.16 (18%) in RPBE. On average rev-vdW-DF2 put the 7 from the gas 0.56 eV (77%) too low, the 5 splittings on the surface 0.29 eV (31%) too low and the 3 recombinations 0.28 eV (22%) too high. In rev-vdW-DF2, 29 differences between them of over 0.2 eV (0.87 on average) were 58% off, and 86% had the right sign. So rev-vdW-DF2 missed our pass mark (0.2 eV and 25%, with differences under 50% off and 85% right in sign). RPBE met it. Trends between faces are barely tested. No measured case had a halogen, a precursor or a large ligand, or was on Mo or a silicide.", "A random 162 steps were searched again on PET-MAD alone, about three times as hard and from another seed. In rev-vdW-DF2 its top was over 0.1 eV lower (about 14% of a typical barrier) in 24, and that much higher in 11. Only 10 of the lower ones were converged saddles that lead to the products, and those were at most 0.5 eV lower.", "As a test of the program alone, VASP made r²SCAN+rVV10 single points on the same structures for 1099 steps of smaller fragments without spin. Its barriers differed from our DFT code's by a mean 0.004 eV (0.6% of their mean size), and by at most 0.03."], "outcome": "On the lowest proposed path DFT found no saddle, and its start relaxed straight to the products. The top is no stationary point: DFT relaxed it with its reacting coordinates held where PET-MAD's path was highest, and with springs on any other bond within the adsorbate that was about to part.", "top_above_the_reactants_eV": {"rev-vdW-DF2": 0.09, "r²SCAN+rVV10": 0.1, "optB88-vdW": 0.09, "RPBE": -0.02, "range": "0.12 eV, of values near zero (0.01 eV without RPBE)"}, "reaction_energy_eV": {"rev-vdW-DF2": -1.91, "r²SCAN+rVV10": -2.04, "optB88-vdW": -1.92, "RPBE": -1.85, "range": "0.19 eV, 10% of their mean size (0.13 eV without RPBE)", "signs": "agree"}, "rates": {"about": "By transition-state theory, at kT/h over the highest in free energy of the top and the two sides, with no tunnelling, diffusion or count of equivalent paths. Where two fragments meet, a constant is per site, and is to be multiplied by both coverages. The adsorbate's atoms vibrate harmonically on a rigid slab, with imaginary modes and those under 50 cm⁻¹ raised to that, which understates the entropy of what is loosely bound.", "°C": [200, 300, 400], "forward": "In every method its free energy only falls, so it's at the theory's ceiling of kT/h, about 1e13 per s.", "backward": {"rev-vdW-DF2_zero_point_change_to_the_top_eV": -0.04, "rev-vdW-DF2_prefactor_over_the_top_at_300_°C_per_s": "4.6e+13", "log10_rate_constant_per_s": {"rev-vdW-DF2": [-7.6, -3.9, -1.3], "r²SCAN+rVV10": [-9.0, -5.0, -2.2], "optB88-vdW": [-7.7, -4.0, -1.3], "RPBE": [-7.0, -3.4, -0.8], "range": [2.0, 1.6, 1.4], "range_without_RPBE": [1.4, 1.1, 0.9]}}}, "in_rev-vdW-DF2": {"apart": {"CH3CCH2*": "C to 1 Si and 2 Ti; H to 1 Ti (×2); C to 3 Ti; C to 1 Ti", "CH3CCH*": "C to 1 Si and 2 Ti; C to 3 Ti; C to 1 Ti", "H*": "H to 3 Ti"}, "along_the_path": {"top": {"eV_against_the_top_on_the_structures_mesh": 0.0, "parting_C1–H3_Å": 1.44, "bonded": "C to 3 Ti; H to 2 Ti; C to 1 Si and 2 Ti"}, "after": {"eV_against_the_top_on_the_structures_mesh": -0.31, "parting_C1–H3_Å": 2.11, "bonded": "C to 3 Ti; H to 1 Si and 2 Ti; C to 1 Si and 2 Ti"}}, "at_the_top": {"bonds_to_the_slab_Å": {"C1–Ti(s)": [2.23, 2.24, 2.31], "H3–Ti(s)": [1.88, 1.99], "C4–Si(s)": [1.96], "C4–Ti(s)": [2.29, 2.3]}, "own_bonds_Å": {"C1–H2": 1.11, "C1–C4": 1.43, "C4–C5": 1.52, "C5–H6": 1.1, "C5–H7": 1.1, "C5–H8": 1.1}, "bader_charge_e": -1.66, "bader_charges_e": {"C1": -0.66, "H2": 0.04, "H3": -0.22, "C4": -0.89, "C5": 0.04, "H6": 0.01, "H7": 0.01, "H8": 0.01}, "work_function_eV": {"clean": 4.54, "with_it": 4.22}, "d_band_centre_of_the_bonded_atoms_when_clean_eV": 0.95, "moment_of_the_cell_μB": {"clean": 2.07, "with_it": 1.42}, "largest_move_of_a_slab_atom_Å": 0.26, "wavenumbers_cm-1": "657i 80 116 175 292 363 401 422 533 806 912 976 983 1062 1125 1238 1353 1422 1424 1428 2897 2919 2977 2998", "structure_Å": "C1 0.00 0.00 1.20; H2 -0.43 0.41 2.13; H3 -1.19 -0.75 0.90; C4 1.21 -0.74 1.36; C5 1.72 -1.05 2.76; H6 1.86 -0.12 3.34; H7 2.69 -1.57 2.73; H8 1.01 -1.69 3.31; Ti(s) -0.12 -1.89 -0.13; Ti(s) -1.49 0.83 -0.26; Ti(s) 1.49 0.94 -0.17; Si(s) 2.39 -1.43 -0.04"}}, "notes": ["Another path has a saddle in rev-vdW-DF2, at +0.21 eV from this top."], "doubts": ["Some of these results are doubtful; see the notes after them."], "notes_on_the_results": {"doubts": ["CH3CCH2* has no spin in r²SCAN+rVV10, which would make the slab a stronger magnet. Its energy includes rev-vdW-DF2's change with spin less the clean slab's, of -0.01 eV.", "CH3CCH2* had the program's warning on its electronic state: unconfirmed state.", "CH3CCH* has no spin in r²SCAN+rVV10, which would make the slab a stronger magnet. Its energy includes rev-vdW-DF2's change with spin less the clean slab's, of -0.01 eV.", "CH3CCH* had the program's warning on its electronic state: unconfirmed state.", "H* has no spin in r²SCAN+rVV10, which would make the slab a stronger magnet. Its energy includes rev-vdW-DF2's change with spin less the clean slab's, of -0.03 eV.", "H* had the program's warning on its electronic state: changed order, unconfirmed state.", "The top has no spin in r²SCAN+rVV10, which would make the slab a stronger magnet. Its energy includes rev-vdW-DF2's change with spin less the clean slab's, of -0.03 eV.", "The top had the program's warning on its electronic state: unconfirmed state."]}, "run_times": ["a search for a fragment's poses with the learned potential PET-MAD (98 atoms): 608 s on 16 vCPUs (AMD EPYC).", "a search for a step's saddles with the learned potential PET-MAD (98 atoms): 735 s on 16 vCPUs (AMD EPYC).", "rev-vdW-DF2 search for a saddle and its ends in our DFT code, with the learned potential PET-MAD choosing the steps (98 atoms): 4,261 s on 16 vCPUs (Intel Xeon).", "rev-vdW-DF2 relaxation of a slab in our DFT code (90 atoms): 360 s on 16 vCPUs (AMD EPYC).", "rev-vdW-DF2 single point on a slab in our DFT code, with a search for lower electronic states, 5 runs (90 to 98 atoms): 38 to 9,352 s each on 16 vCPUs (AMD EPYC, Intel Xeon).", "r²SCAN+rVV10 single point on a slab in our DFT code, with a search for lower electronic states, 2 runs (90 to 98 atoms): 303 to 334 s each on 16 vCPUs (Intel Xeon).", "optB88-vdW single point on a slab in our DFT code, with a search for lower electronic states, 2 runs (90 to 98 atoms): 889 to 1,299 s each on 16 vCPUs (AMD EPYC).", "RPBE single point on a slab in our DFT code, with a search for lower electronic states, 2 runs (90 to 98 atoms): 1,175 to 1,369 s each on 16 vCPUs (AMD EPYC).", "searches for saddles and their ends with a learned potential, and not DFT (98 atoms): 29 s on one shared H100.", "rev-vdW-DF2 force constants of an adsorbate by finite differences in our DFT code, 2 runs (98 atoms): 830 to 3,092 s each on 16 vCPUs (AMD EPYC, Intel Xeon)."]}